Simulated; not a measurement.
{"subject": "Diffusion of Si along the coincidence interface of Cu(111) with two sheets of graphene", "series": ["Solutes and the host's own atoms diffusing along the coincidence interface of Cu(111) with two sheets of graphene, in which the moving element changes", "Diffusion of Si along interfaces of Cu (fcc), in which the liner or cap changes"], "method": "Plane-wave PAW r²SCAN+rVV10, at a cutoff of 450 eV, with no spin–orbit coupling, zero-point energy, tunnelling or entropy. The periodic cell has 136 sites and one defect, 8.7 Å from its images. Its size is fixed, as are the atoms at its second interface, 15.5 Å away through the Cu and 6.6 Å on the other side. The sheets were kept from sliding as a whole. The perfect crystal's cell has 108 sites, and meshes that are about as dense. A learned potential proposed the defect's forms and the hops between them, some of several atoms at once, from 4.5 Å into the Cu, where heights are negative, to 1.0 Å beyond the interface. The guest wasn't tried on the sites of the C or inside that, where it may lie lower. An optimiser of ours then relaxed on r²SCAN+rVV10's forces the forms that might be lowest, and the forms and saddles of the lowest routes, aiming at 0.03 eV/Å, on 6 k-points and with a Gaussian smearing of 0.25 eV. Those runs had no spin. It passed by those of the host's hops that the potential, corrected by the case's DFT results, put about 0.3 eV or more under their route's top. Hops in which atoms pass from site to site in a ring round the cell were left out. Each relaxed hop was traced from end to end, in steps that move no atom by more than about 1 Å, so a short one may have no points but its ends and its top. No frequencies were calculated. Each energy is a single point on 36 k-points, with a search for lower electronic states, extrapolated from a smearing of 0.15 eV. There the program solves a few k-points and interpolates to the rest, and the search's trials take a coarser mesh. The other methods are such single points on r²SCAN+rVV10's deciding structures, on 36 k-points, scaled to their own volume of Cu: rev-vdW-DF2 (390 eV, lengths × 1.0138) and RPBE+D4 (390 eV, lengths × 0.998). Lengths, charges and moments are r²SCAN+rVV10's. A route is a chain of hops that carries Si on without end, at least partly along the named direction, and its migration barrier is its highest point over that defect's lowest form. A guest and its vacancy or extra atom travel together, within about half the cell's width, so routes on which they part are left out. Each activation energy counts from the lowest state in its own cell, so where the interface binds the mover it can have a higher one than the crystal and still carry more. An activation energy adds the cost of forming that defect from the lowest state of Si in the same cell, with the host's atoms taken from or given to the perfect crystal.", "known_errors": "In random cases without a gap, a second search, twice as hard and on another potential, changed the easiest direction's value by 0.03 eV on average (2% of the mean value), and by over 0.1 eV in 4 of 32, and the other direction's by 0.02 eV on average (1% of the mean value), and by over 0.1 eV in 3 of 32. In tests, mostly of metals' grain boundaries, a new search in a cell of about twice the area changed the easiest direction's value by 0.15 eV on average (8% of the mean value), and by over 0.1 eV in 7 of 12, and the other direction's by 0.13 eV on average (6% of the mean value), and by over 0.1 eV in 3 of 11. One ordered boundary or interface at 0 K isn't a real one, which is more disordered and has many routes.", "lab_check": "This sort missed its lab check, of activation energies along wires' interfaces. Differences between liners or caps were off by 0.39 eV, or 128% of their measured size. Real liners and caps are often amorphous, and ours are crystals.", "clean_interface": {"method": "r²SCAN+rVV10", "surface_cells_of_wire_and_partner": [12, 13], "angle_between_their_shortest_lattice_vectors_deg": 16.1, "wire_strain_percent": 0, "partner_principal_strains_percent": [-1.5, -1.5], "wire_thickness_A": 15.5, "partner_thickness_A": 6.6, "wire_atoms_in_a_full_layer": 12, "wire_atoms_added_at_the_interface": 0, "wires_outer_layers": [{"atoms": 12, "spacing_from_the_partners_first_layer_A": 3.26}], "pairs_across_the_interface": {"Cu-C": {"shortest_A": 3.28}}, "work_of_separation_J_m2": 0.49, "work_of_parting_one_layer_within_the_wire_J_m2": 3.25, "found_by": "learned potentials' searches over translations and the number of the wire's atoms, with the lowest forms relaxed in r²SCAN+rVV10. The orientation and termination were chosen, and the interface was kept sharp."}, "doubts": ["Some of these results are doubtful; see the notes after them."], "in_the_perfect_crystal": [{"defect": "Si on a site", "searched": {"PET-MAD": {"starts": 5, "forms": 1}, "r²SCAN+rVV10": {"forms": 1}}, "forms": [{"form": "A", "Si": {"neighbours_A": {"Cu": [2.51, 2.51, 2.51, 2.51, 2.51, 2.51, 2.51, 2.51, 2.51, 2.51, 2.51, 2.51]}, "next_atom_beyond_those_A": 3.58, "Voronoi_volume_A3": 11.2, "from_the_nearest_Cu_site_A": 0.0, "Bader_charge_e": 0.12}, "over_the_lowest_form_eV": {"r²SCAN+rVV10": 0.0}}], "lowest_form_over_the_lowest_state_of_Si_here_eV": {"r²SCAN+rVV10": 0.0, "rev-vdW-DF2": 0.0, "RPBE+D4": 0.0}}, {"defect": "Si in place of Cu, with one Cu vacancy", "searched": {"PET-MAD": {"starts": 20, "forms": 6, "paths": 10}, "r²SCAN+rVV10": {"forms": 3, "paths": 2}}, "forms": [{"form": "A", "Si": {"neighbours_A": {"Cu": [2.47, 2.47, 2.47, 2.47, 2.5, 2.51, 2.51, 2.51, 2.51, 2.52, 2.52]}, "next_atom_beyond_those_A": 3.55, "Voronoi_volume_A3": 11.8, "from_the_nearest_Cu_site_A": 0.01, "Bader_charge_e": 0.13}, "emptiest_Cu_site_before_it_was_emptied": {"neighbours_A": {"Cu": [2.52, 2.52, 2.52, 2.52, 2.52, 2.52, 2.52, 2.52, 2.52, 2.52, 2.52, 2.52]}, "next_atom_beyond_those_A": 3.56, "Voronoi_volume_A3": 11.3}, "nearest_atom_to_that_site_now_A": 2.46, "Si_to_that_A": 2.51, "over_the_lowest_form_eV": {"r²SCAN+rVV10": 0.0}}, {"form": "B", "Si": {"neighbours_A": {"Cu": [2.49, 2.49, 2.49, 2.5, 2.5, 2.5, 2.51, 2.51, 2.52, 2.52, 2.52, 2.52]}, "next_atom_beyond_those_A": 3.58, "Voronoi_volume_A3": 11.1, "from_the_nearest_Cu_site_A": 0.03, "Bader_charge_e": 0.11}, "emptiest_Cu_site_before_it_was_emptied": {"neighbours_A": {"Cu": [2.52, 2.52, 2.52, 2.52, 2.52, 2.52, 2.52, 2.52, 2.52, 2.52, 2.52, 2.52]}, "next_atom_beyond_those_A": 3.56, "Voronoi_volume_A3": 11.3}, "nearest_atom_to_that_site_now_A": 2.48, "Si_to_that_A": 3.53, "over_the_lowest_form_eV": {"r²SCAN+rVV10": 0.04}}], "lowest_form_over_the_lowest_state_of_Si_here_eV": {"r²SCAN+rVV10": 1.13, "rev-vdW-DF2": 1.0, "RPBE+D4": 1.6}, "main_hops": [{"hop": 1, "between_forms": ["A", "A"], "atoms_that_move_A": [["Cu", 2.41]], "Cu_at_the_top": {"neighbours_A": {"Si": [2.29], "Cu": [2.33, 2.33, 2.35, 2.67, 2.67, 2.74, 2.75]}, "next_atom_beyond_those_A": 3.25, "Voronoi_volume_A3": 14.1, "Bader_charge_e": 0.02}, "top_over_its_two_ends_eV": {"r²SCAN+rVV10": [0.72, 0.72]}, "top_over_the_lowest_form_eV": {"r²SCAN+rVV10": 0.72}}, {"hop": 2, "between_forms": ["A", "A"], "atoms_that_move_A": [["Si", 2.49]], "Si_at_the_top": {"neighbours_A": {"Cu": [2.28, 2.28, 2.28, 2.28, 2.71, 2.71, 2.71, 2.71]}, "next_atom_beyond_those_A": 3.32, "Voronoi_volume_A3": 13.9, "Bader_charge_e": 0.34}, "top_over_its_two_ends_eV": {"r²SCAN+rVV10": [0.79, 0.79]}, "top_over_the_lowest_form_eV": {"r²SCAN+rVV10": 0.79}}], "lowest_route_in_any_direction": {"hops_in_a_repeat": 4, "repeat_A": 2.52, "highest_hop": 2, "migration_barrier_eV": {"r²SCAN+rVV10": 0.79, "rev-vdW-DF2": 0.63, "RPBE+D4": 0.8}}}, {"defect": "Si as an interstitial, or on a site beside an interstitial Cu atom", "not_calculated": "The learned potential put this defect's forms, and any routes that it found, over 1 eV above another's."}], "at_the_interface": [{"defect": "Si on a site", "searched": {"PET-MAD": {"starts": 24, "forms": 8}, "r²SCAN+rVV10": {"forms": 4}}, "forms": [{"form": "A", "Si": {"height_A": -1.65, "neighbours_A": {"Cu": [2.49, 2.49, 2.49, 2.49, 2.49, 2.49, 2.5, 2.5, 2.5]}, "next_atom_beyond_those_A": 3.36, "Voronoi_volume_A3": 14.1, "from_the_nearest_Cu_site_A": 0.02, "Bader_charge_e": 0.03}, "over_the_lowest_form_eV": {"r²SCAN+rVV10": 0.0}}], "lowest_form_over_the_lowest_state_of_Si_here_eV": {"r²SCAN+rVV10": 0.0, "rev-vdW-DF2": 0.0, "RPBE+D4": 0.0}}, {"defect": "Si in place of Cu, with one Cu vacancy", "searched": {"PET-MAD": {"starts": 216, "forms": 184, "paths": 286}, "r²SCAN+rVV10": {"forms": 24, "paths": 11, "further_tops_looked_at": 11}}, "forms": [{"form": "A", "Si": {"height_A": -1.68, "neighbours_A": {"Cu": [2.44, 2.45, 2.46, 2.46, 2.47, 2.48, 2.49, 2.49]}, "next_atom_beyond_those_A": 3.37, "Voronoi_volume_A3": 15.1, "from_the_nearest_Cu_site_A": 0.08, "Bader_charge_e": 0.03}, "emptiest_Cu_site_before_it_was_emptied": {"height_A": -1.63, "neighbours_A": {"Cu": [2.5, 2.5, 2.5, 2.52, 2.52, 2.52, 2.52, 2.52, 2.52]}, "next_atom_beyond_those_A": 3.43, "Voronoi_volume_A3": 14.2}, "nearest_atom_to_that_site_now_A": 2.44, "Si_to_that_A": 2.58, "over_the_lowest_form_eV": {"r²SCAN+rVV10": 0.0}}, {"form": "B", "Si": {"height_A": -1.68, "neighbours_A": {"Cu": [2.45, 2.45, 2.46, 2.47, 2.47, 2.48, 2.48, 2.49]}, "next_atom_beyond_those_A": 3.38, "Voronoi_volume_A3": 15.1, "from_the_nearest_Cu_site_A": 0.07, "Bader_charge_e": 0.03}, "emptiest_Cu_site_before_it_was_emptied": {"height_A": -1.63, "neighbours_A": {"Cu": [2.5, 2.5, 2.5, 2.52, 2.52, 2.52, 2.52, 2.52, 2.52]}, "next_atom_beyond_those_A": 3.28, "Voronoi_volume_A3": 14.2}, "nearest_atom_to_that_site_now_A": 2.45, "Si_to_that_A": 2.56, "over_the_lowest_form_eV": {"r²SCAN+rVV10": 0.01}}, {"form": "C", "Si": {"height_A": -1.68, "neighbours_A": {"Cu": [2.44, 2.45, 2.46, 2.47, 2.47, 2.48, 2.48, 2.49]}, "next_atom_beyond_those_A": 3.38, "Voronoi_volume_A3": 15.1, "from_the_nearest_Cu_site_A": 0.07, "Bader_charge_e": 0.03}, "emptiest_Cu_site_before_it_was_emptied": {"height_A": -1.63, "neighbours_A": {"Cu": [2.5, 2.5, 2.5, 2.52, 2.52, 2.52, 2.52, 2.52, 2.52]}, "next_atom_beyond_those_A": 3.28, "Voronoi_volume_A3": 14.2}, "nearest_atom_to_that_site_now_A": 2.45, "Si_to_that_A": 2.57, "over_the_lowest_form_eV": {"r²SCAN+rVV10": 0.02}}], "lowest_form_over_the_lowest_state_of_Si_here_eV": {"r²SCAN+rVV10": 0.9, "rev-vdW-DF2": 0.78, "RPBE+D4": 1.13}, "main_hops": [{"hop": 1, "between_forms": ["A", "one that isn't listed"], "atoms_that_move_A": [["Si", 2.65]], "Si_at_the_top": {"height_A": -1.7, "neighbours_A": {"Cu": [2.23, 2.29, 2.29, 2.58, 2.58]}, "next_atom_beyond_those_A": 3.23, "Voronoi_volume_A3": 18.0, "Bader_charge_e": 0.23}, "top_over_the_lowest_form_eV": {"r²SCAN+rVV10": 0.85}}, {"hop": 2, "between_forms": ["one that isn't listed", "one that isn't listed"], "atoms_that_move_A": [["Si", 2.64]], "Si_at_the_top": {"height_A": -1.71, "neighbours_A": {"Cu": [2.23, 2.29, 2.29, 2.57, 2.58]}, "next_atom_beyond_those_A": 3.22, "Voronoi_volume_A3": 18.1, "Bader_charge_e": 0.23}, "top_over_the_lowest_form_eV": {"r²SCAN+rVV10": 0.86}}, {"hop": 3, "between_forms": ["C", "B"], "atoms_that_move_A": [["Si", 2.61]], "Si_at_the_top": {"height_A": -1.7, "neighbours_A": {"Cu": [2.23, 2.29, 2.29, 2.58, 2.58]}, "next_atom_beyond_those_A": 3.24, "Voronoi_volume_A3": 17.9, "Bader_charge_e": 0.23}, "top_over_its_two_ends_eV": {"r²SCAN+rVV10": [0.84, 0.85]}, "top_over_the_lowest_form_eV": {"r²SCAN+rVV10": 0.86}}], "lowest_route_along_[-101]": {"hops_in_a_repeat": 14, "repeat_A": {"[-101]": 7.55, "[1-21]": 4.36}, "highest_hop": 3, "migration_barrier_eV": {"r²SCAN+rVV10": 0.86, "rev-vdW-DF2": 0.69, "RPBE+D4": 0.87}}, "lowest_route_along_[1-21]": {"hops_in_a_repeat": 14, "repeat_A": {"[-101]": 7.55, "[1-21]": 4.36}, "highest_hop": 3, "migration_barrier_eV": {"r²SCAN+rVV10": 0.86, "rev-vdW-DF2": 0.69, "RPBE+D4": 0.87}}}, {"defect": "Si as an interstitial, or on a site beside an interstitial Cu atom", "searched": {"PET-MAD": {"starts": 159, "forms": 88, "paths": 416}, "r²SCAN+rVV10": {"forms": 37, "paths": 4, "further_tops_looked_at": 81}}, "forms": [{"form": "A", "Si": {"height_A": -1.69, "neighbours_A": {"Cu": [2.46, 2.48, 2.48, 2.48, 2.5, 2.5, 2.5, 2.52, 2.53]}, "next_atom_beyond_those_A": 3.47, "Voronoi_volume_A3": 14.4, "from_the_nearest_Cu_site_A": 0.07, "Bader_charge_e": 0.04}, "Cu_atom_farthest_off_a_site": {"height_A": -0.07, "neighbours_A": {"C": [2.06, 2.09, 2.63, 2.63, 2.68, 2.69], "Cu": [2.3, 2.3, 2.33]}, "next_atom_beyond_those_A": 3.13, "Voronoi_volume_A3": 13.8, "from_the_nearest_Cu_site_A": 2.09}, "Si_to_that_A": 4.24, "host_atoms_well_off_their_sites": 1, "over_the_lowest_form_eV": {"r²SCAN+rVV10": 0.0}}, {"form": "B", "Si": {"height_A": -1.81, "neighbours_A": {"Cu": [2.23, 2.39, 2.43, 2.43, 2.46, 2.46, 2.48, 2.48, 2.66, 2.69]}, "next_atom_beyond_those_A": 3.42, "Voronoi_volume_A3": 12.2, "from_the_nearest_Cu_site_A": 0.22, "Bader_charge_e": 0.19}, "Cu_atom_farthest_off_a_site": {"height_A": -0.07, "neighbours_A": {"C": [2.06, 2.2, 2.36], "Si": [2.23], "Cu": [2.33, 2.35]}, "next_atom_beyond_those_A": 2.63, "Voronoi_volume_A3": 13.6, "from_the_nearest_Cu_site_A": 2.02}, "Si_to_that_A": 2.23, "host_atoms_well_off_their_sites": 1, "over_the_lowest_form_eV": {"r²SCAN+rVV10": 0.06}}, {"form": "C", "Si": {"height_A": -1.82, "neighbours_A": {"Cu": [2.22, 2.38, 2.4, 2.42, 2.45, 2.45, 2.49, 2.53, 2.55, 2.79]}, "next_atom_beyond_those_A": 3.37, "Voronoi_volume_A3": 12.1, "from_the_nearest_Cu_site_A": 0.23, "Bader_charge_e": 0.21}, "Cu_atom_farthest_off_a_site": {"height_A": -0.07, "neighbours_A": {"C": [2.1, 2.18, 2.36, 2.52], "Si": [2.22], "Cu": [2.28, 2.57]}, "next_atom_beyond_those_A": 2.68, "Voronoi_volume_A3": 13.4, "from_the_nearest_Cu_site_A": 1.99}, "Si_to_that_A": 2.22, "host_atoms_well_off_their_sites": 1, "over_the_lowest_form_eV": {"r²SCAN+rVV10": 0.07}}, {"form": "D", "Si": {"height_A": -1.8, "neighbours_A": {"Cu": [2.23, 2.4, 2.41, 2.42, 2.43, 2.49, 2.5, 2.5, 2.61, 2.69]}, "next_atom_beyond_those_A": 3.39, "Voronoi_volume_A3": 12.2, "from_the_nearest_Cu_site_A": 0.21, "Bader_charge_e": 0.18}, "Cu_atom_farthest_off_a_site": {"height_A": -0.02, "neighbours_A": {"C": [2.19, 2.24, 2.29, 2.4, 2.45, 2.5], "Si": [2.23], "Cu": [2.34, 2.4]}, "next_atom_beyond_those_A": 3.11, "Voronoi_volume_A3": 13.2, "from_the_nearest_Cu_site_A": 2.02}, "Si_to_that_A": 2.23, "host_atoms_well_off_their_sites": 1, "over_the_lowest_form_eV": {"r²SCAN+rVV10": 0.07}}], "lowest_form_over_the_lowest_state_of_Si_here_eV": {"r²SCAN+rVV10": 0.94, "rev-vdW-DF2": 0.84, "RPBE+D4": 1.25}, "main_hops": [{"hop": 1, "between_forms": ["one that isn't listed", "one that isn't listed"], "atoms_that_move_A": [["Si", 2.33], ["Cu", 2.06], ["Cu", 1.99]], "Si_at_the_top": {"height_A": -1.9, "neighbours_A": {"Cu": [2.22, 2.25, 2.25, 2.25, 2.33, 2.47, 2.47]}, "next_atom_beyond_those_A": 3.06, "Voronoi_volume_A3": 11.6, "Bader_charge_e": 0.39}, "top_over_the_lowest_form_eV": {"r²SCAN+rVV10": 1.08}}, {"hop": 2, "between_forms": ["B", "one that isn't listed"], "atoms_that_move_A": [["Si", 2.44], ["Cu", 2.07], ["Cu", 2.04]], "Si_at_the_top": {"height_A": -1.9, "neighbours_A": {"Cu": [2.22, 2.24, 2.24, 2.25, 2.32, 2.47, 2.48]}, "next_atom_beyond_those_A": 3.11, "Voronoi_volume_A3": 11.6, "Bader_charge_e": 0.39}, "top_over_the_lowest_form_eV": {"r²SCAN+rVV10": 1.09}}, {"hop": 3, "between_forms": ["one that isn't listed", "one that isn't listed"], "atoms_that_move_A": [["Si", 2.38], ["Cu", 2.07], ["Cu", 2.01]], "Si_at_the_top": {"height_A": -1.9, "neighbours_A": {"Cu": [2.22, 2.24, 2.24, 2.24, 2.32, 2.47, 2.48]}, "next_atom_beyond_those_A": 3.09, "Voronoi_volume_A3": 11.6, "Bader_charge_e": 0.4}, "top_over_the_lowest_form_eV": {"r²SCAN+rVV10": 1.1}}, {"hop": 4, "between_forms": ["C", "D"], "atoms_that_move_A": [["Si", 2.28], ["Cu", 2.04], ["Cu", 2.0]], "Si_at_the_top": {"height_A": -1.89, "neighbours_A": {"Cu": [2.23, 2.24, 2.24, 2.24, 2.32, 2.48, 2.48]}, "next_atom_beyond_those_A": 3.13, "Voronoi_volume_A3": 11.6, "Bader_charge_e": 0.4}, "top_over_its_two_ends_eV": {"r²SCAN+rVV10": [1.04, 1.03]}, "top_over_the_lowest_form_eV": {"r²SCAN+rVV10": 1.1}}], "lowest_route_along_[-101]": {"hops_in_a_repeat": 11, "repeat_A": {"[-101]": 7.55, "[1-21]": 4.36}, "highest_hop": 4, "migration_barrier_eV": {"r²SCAN+rVV10": 1.1, "rev-vdW-DF2": 0.86, "RPBE+D4": 0.8}}, "lowest_route_along_[1-21]": {"hops_in_a_repeat": 11, "repeat_A": {"[-101]": 7.55, "[1-21]": 4.36}, "highest_hop": 4, "migration_barrier_eV": {"r²SCAN+rVV10": 1.1, "rev-vdW-DF2": 0.86, "RPBE+D4": 0.8}}}], "result": {"in the perfect crystal": {"carried_in_r²SCAN+rVV10_by": "Si in place of Cu, with one Cu vacancy", "activation_energy_eV": {"r²SCAN+rVV10": 1.92, "rev-vdW-DF2": 1.63, "RPBE+D4": 2.4}}, "along [-101]": {"carried_in_r²SCAN+rVV10_by": "Si in place of Cu, with one Cu vacancy", "activation_energy_eV": {"r²SCAN+rVV10": 1.76, "rev-vdW-DF2": 1.47, "RPBE+D4": 2.0}}, "along [1-21]": {"carried_in_r²SCAN+rVV10_by": "Si in place of Cu, with one Cu vacancy", "activation_energy_eV": {"r²SCAN+rVV10": 1.76, "rev-vdW-DF2": 1.47, "RPBE+D4": 2.0}}, "segregation_energy_eV_negative_if_bound": {"r²SCAN+rVV10": -0.39, "rev-vdW-DF2": -0.33, "RPBE+D4": -0.29}, "easiest_top_over_the_lowest_state_in_the_perfect_crystal_eV": {"r²SCAN+rVV10": 1.37, "rev-vdW-DF2": 1.15, "RPBE+D4": 1.71}, "easiest_direction_less_the_perfect_crystal_eV": {"r²SCAN+rVV10": -0.16, "rev-vdW-DF2": -0.15, "RPBE+D4": -0.4}, "agreement": "The methods agree on the sign. In r²SCAN+rVV10, rev-vdW-DF2 and RPBE+D4 the activation energy is lower along the interface. They span 0.25 eV, or 62% of the largest.", "with_the_segregation_energy_counted": {"about": "That difference plus the segregation energy is the change in the activation energy of the flux of Si, while it's dilute and in equilibrium with the perfect crystal. A strongly bound one soon fills its sites, and then gains less.", "easiest_direction_less_the_perfect_crystal_eV": {"r²SCAN+rVV10": -0.56, "rev-vdW-DF2": -0.48, "RPBE+D4": -0.69}, "agreement": "The methods agree on the sign. In r²SCAN+rVV10, rev-vdW-DF2 and RPBE+D4 that flux has a lower activation energy along the interface. They span 0.21 eV, or 30% of the largest."}, "log10_rates": {"about": "The common logarithm of (kT/h) exp(−E/kT), per second, with that activation energy as E. The prefactor is assumed, and entropies and correlation are left out, so it may be off by a few powers of ten.", "at_100_C": {"easiest direction": {"r²SCAN+rVV10": -10.9, "rev-vdW-DF2": -7.0, "RPBE+D4": -14.1, "spread": 7.1}, "perfect crystal": {"r²SCAN+rVV10": -13.0, "rev-vdW-DF2": -9.1, "RPBE+D4": -19.5, "spread": 10.4}}, "at_400_C": {"easiest direction": {"r²SCAN+rVV10": -0.0, "rev-vdW-DF2": 2.1, "RPBE+D4": -1.8, "spread": 3.9}, "perfect crystal": {"r²SCAN+rVV10": -1.2, "rev-vdW-DF2": 0.9, "RPBE+D4": -4.8, "spread": 5.7}}}}, "structures": {"of": "Si in place of Cu, with one Cu vacancy, at the interface, relaxed in r²SCAN+rVV10", "cell_A": [[7.5521, 4.3602, 0.0], [-7.5521, 4.3602, 0.0], [0.0, 0.0, 22.0995]], "interface_at_z_A": 11.05, "symbols": "C C C C C C C C C C C C C C C C C C C C C C C C C C Cu Cu Cu Cu Cu Cu Cu Cu Cu Cu Cu Cu C C C C C C C C C C C C C C C C C C C C C C C C C C Cu Cu Cu Cu Cu Cu Cu Cu Cu Cu Cu Cu Cu Cu Cu Cu Cu Cu Cu Cu Cu Cu Cu Cu Cu Cu Cu Cu Cu Cu Cu Cu Cu Cu Cu Cu Cu Cu Cu Cu Cu Cu Cu Cu Cu Cu Cu Cu Cu Cu Cu Cu Cu Cu Cu Cu Cu Cu Cu Cu Cu Cu Cu Cu Cu Cu Cu Cu Cu Cu Si", "lowest_form_A": [[5.22, 5.0, 16.0], [4.83, 3.66, 16.0], [2.9, 5.67, 15.99], [2.51, 4.33, 15.99], [3.48, 3.32, 15.99], [3.09, 1.98, 15.99], [0.57, 6.34, 15.98], [0.19, 5.0, 15.98], [1.15, 3.99, 15.98], [0.77, 2.65, 15.99], [1.73, 1.64, 15.99], [1.35, 0.3, 15.99], [5.8, 2.65, 15.99], [5.41, 1.31, 15.99], [6.38, 0.3, 15.98], [6.0, -1.04, 15.99], [6.96, -2.05, 15.99], [6.58, -3.39, 16.0], [7.54, 4.33, 15.99], [7.16, 2.98, 15.99], [4.06, 0.97, 15.99], [3.67, -0.37, 15.99], [4.64, -1.38, 15.99], [4.25, 6.0, 16.0], [2.32, -0.7, 15.99], [1.93, 6.67, 15.99], [3.96, 5.72, 19.25], [2.7, -0.82, 19.25], [0.18, 7.9, 19.25], [6.48, -3.0, 19.25], [5.22, -0.82, 19.25], [1.45, 1.36, 19.25], [0.19, 3.54, 19.26], [6.48, 1.36, 19.26], [3.96, 1.36, 19.25], [2.7, 3.54, 19.25], [1.44, 5.73, 19.26], [5.22, 3.54, 19.25], [5.23, 5.0, 12.66], [3.87, 4.67, 12.69], [2.9, 5.67, 12.7], [1.55, 5.34, 12.71], [3.48, 3.33, 12.7], [2.13, 2.99, 12.71], [0.58, 6.34, 12.7], [6.78, 1.65, 12.7], [1.16, 4.0, 12.73], [7.36, -0.7, 12.72], [1.74, 1.65, 12.69], [0.38, 1.31, 12.67], [5.81, 2.66, 12.68], [4.45, 2.32, 12.69], [6.39, 0.31, 12.72], [5.03, -0.03, 12.7], [6.97, -2.04, 12.69], [5.61, -2.38, 12.67], [7.55, 4.33, 12.66], [6.19, 4.0, 12.66], [4.06, 0.98, 12.69], [2.71, 0.64, 12.68], [4.65, -1.37, 12.68], [3.29, -1.7, 12.68], [2.32, -0.7, 12.68], [0.97, 7.69, 12.67], [5.22, 5.0, 21.28], [3.96, -1.54, 21.28], [1.44, 7.18, 21.29], [0.18, 0.64, 21.29], [6.48, -1.54, 21.29], [2.7, 0.64, 21.28], [1.44, 2.82, 21.29], [0.18, 5.0, 21.29], [5.22, 0.64, 21.29], [3.96, 2.82, 21.28], [2.7, 5.0, 21.29], [6.48, 2.82, 21.29], [6.48, 4.27, 1.24], [5.22, -2.27, 1.23], [2.71, 6.45, 1.23], [1.44, -0.09, 1.24], [0.19, 2.09, 1.24], [3.96, -0.09, 1.24], [2.7, 2.09, 1.23], [1.44, 4.27, 1.23], [6.48, -0.09, 1.23], [5.22, 2.09, 1.23], [3.96, 4.27, 1.24], [0.18, 6.45, 1.23], [0.19, 7.91, 3.3], [6.48, -3.0, 3.29], [3.97, 5.73, 3.29], [2.7, -0.82, 3.29], [1.44, 1.36, 3.29], [5.22, -0.81, 3.28], [3.96, 1.37, 3.29], [2.7, 3.54, 3.28], [0.19, 3.55, 3.28], [6.47, 1.37, 3.28], [5.22, 3.55, 3.3], [1.45, 5.73, 3.28], [1.45, 7.18, 5.35], [0.18, 0.64, 5.37], [5.22, 5.0, 5.36], [3.97, -1.54, 5.34], [2.7, 0.63, 5.35], [6.48, -1.55, 5.33], [5.22, 0.64, 5.34], [3.95, 2.82, 5.35], [1.44, 2.81, 5.33], [0.18, 5.01, 5.31], [6.47, 2.82, 5.35], [2.71, 5.0, 5.33], [2.71, 6.46, 7.39], [1.44, -0.08, 7.42], [6.48, 4.3, 7.44], [5.23, -2.29, 7.41], [3.98, -0.1, 7.4], [0.15, 2.1, 7.43], [6.49, -0.09, 7.36], [5.22, 2.08, 7.39], [2.7, 2.08, 7.38], [1.44, 4.28, 7.34], [0.18, 6.46, 7.38], [3.96, 4.27, 7.4], [3.95, 5.72, 9.39], [2.71, -0.81, 9.42], [0.2, 7.88, 9.41], [5.28, -0.84, 9.41], [1.4, 1.41, 9.44], [6.49, 1.34, 9.44], [3.95, 1.35, 9.43], [2.68, 3.54, 9.43], [1.44, 5.71, 9.42], [5.2, 3.51, 9.4], [0.22, 3.6, 9.37]], "top_of_the_easiest_route_A": [[5.22, 5.0, 16.0], [4.83, 3.66, 16.0], [2.9, 5.67, 15.99], [2.51, 4.33, 15.99], [3.48, 3.32, 15.99], [3.09, 1.98, 15.99], [0.57, 6.34, 15.98], [0.19, 5.0, 15.98], [1.15, 3.99, 15.98], [0.77, 2.65, 15.99], [1.73, 1.64, 15.99], [1.35, 0.3, 15.99], [5.8, 2.65, 15.99], [5.41, 1.31, 15.99], [6.38, 0.3, 15.98], [6.0, -1.04, 15.99], [6.96, -2.05, 15.99], [6.58, -3.39, 16.0], [7.54, 4.33, 15.99], [7.16, 2.98, 15.99], [4.06, 0.97, 15.99], [3.67, -0.37, 15.99], [4.64, -1.38, 15.99], [4.25, 6.0, 16.0], [2.32, -0.7, 15.99], [1.93, 6.67, 15.99], [3.96, 5.72, 19.25], [2.7, -0.82, 19.25], [0.18, 7.9, 19.25], [6.48, -3.0, 19.25], [5.22, -0.82, 19.25], [1.45, 1.36, 19.25], [0.19, 3.54, 19.26], [6.48, 1.36, 19.26], [3.96, 1.36, 19.25], [2.7, 3.54, 19.25], [1.44, 5.73, 19.26], [5.22, 3.54, 19.25], [5.22, 5.0, 12.7], [3.87, 4.66, 12.7], [2.9, 5.67, 12.71], [1.54, 5.33, 12.71], [3.48, 3.32, 12.69], [2.12, 2.99, 12.68], [0.57, 6.34, 12.71], [6.77, 1.64, 12.71], [1.16, 3.99, 12.7], [7.35, -0.7, 12.71], [1.74, 1.64, 12.67], [0.38, 1.31, 12.68], [5.8, 2.65, 12.69], [4.45, 2.32, 12.68], [6.38, 0.3, 12.71], [5.03, -0.03, 12.7], [6.96, -2.04, 12.7], [5.61, -2.38, 12.7], [7.54, 4.33, 12.69], [6.19, 3.99, 12.69], [4.06, 0.97, 12.68], [2.7, 0.64, 12.68], [4.64, -1.37, 12.7], [3.29, -1.71, 12.71], [2.32, -0.7, 12.7], [0.96, 7.68, 12.7], [5.22, 4.99, 21.28], [3.96, -1.55, 21.28], [1.44, 7.18, 21.29], [0.18, 0.64, 21.28], [6.48, -1.55, 21.28], [2.7, 0.64, 21.28], [1.44, 2.82, 21.28], [0.18, 5.0, 21.29], [5.22, 0.63, 21.28], [3.96, 2.81, 21.28], [2.7, 5.0, 21.29], [6.48, 2.81, 21.28], [6.48, 4.26, 1.23], [5.22, -2.28, 1.23], [2.7, 6.45, 1.24], [1.44, -0.09, 1.24], [0.18, 2.09, 1.23], [3.96, -0.09, 1.23], [2.7, 2.09, 1.23], [1.45, 4.27, 1.24], [6.48, -0.09, 1.23], [5.22, 2.09, 1.23], [3.96, 4.27, 1.24], [0.19, 6.45, 1.24], [0.19, 7.9, 3.3], [6.48, -3.01, 3.27], [3.96, 5.72, 3.29], [2.7, -0.82, 3.29], [1.44, 1.36, 3.29], [5.21, -0.82, 3.27], [3.95, 1.36, 3.27], [2.7, 3.54, 3.3], [0.19, 3.54, 3.28], [6.48, 1.36, 3.28], [5.22, 3.53, 3.29], [1.45, 5.72, 3.3], [1.44, 7.17, 5.37], [0.18, 0.63, 5.35], [5.21, 4.98, 5.34], [3.96, -1.55, 5.33], [2.68, 0.64, 5.34], [6.47, -1.57, 5.29], [5.2, 0.64, 5.29], [3.96, 2.8, 5.35], [1.44, 2.82, 5.36], [0.19, 5.0, 5.33], [6.48, 2.8, 5.36], [2.7, 4.99, 5.37], [2.72, 6.46, 7.4], [1.44, -0.1, 7.4], [6.49, 4.26, 7.4], [5.24, -2.29, 7.35], [3.96, -0.08, 7.36], [0.19, 2.12, 7.41], [6.44, -0.12, 7.26], [5.25, 2.07, 7.41], [2.7, 2.1, 7.4], [1.41, 4.27, 7.46], [0.17, 6.41, 7.46], [3.96, 4.26, 7.4], [4.05, 5.76, 9.41], [2.78, -0.77, 9.42], [0.22, 7.91, 9.44], [6.53, -2.99, 9.41], [5.27, -0.79, 9.38], [1.48, 1.36, 9.41], [4.0, 1.4, 9.41], [2.73, 3.56, 9.44], [1.63, 5.82, 9.51], [5.24, 3.57, 9.41], [-0.3, 4.71, 9.35]]}, "notes_on_the_results": {"doubts": ["For Si as an interstitial, or on a site beside an interstitial Cu atom, at the interface: in RPBE+D4, the program warns that its dispersion energy at its highest point along [-101] may not compare with other structures'.", "For Si as an interstitial, or on a site beside an interstitial Cu atom, at the interface: in RPBE+D4, the program warns that its dispersion energy at its highest point along [1-21] may not compare with other structures'."]}, "run_times": ["r²SCAN+rVV10 stresses of the perfect crystal, for its lattice, in the DFT code (1 atoms): 5 s on 16 vCPUs (AMD EPYC).", "search for forms and paths on the learned potential PET-MAD, 24 runs (107 to 137 atoms): 2 to 3,265 s each on 8 vCPUs (AMD EPYC, Intel Xeon).", "search for forms and paths on the learned potential PET-MAD, 2 runs (135 to 137 atoms): 1,131 to 11,187 s each on 16 vCPUs (AMD EPYC, Intel Xeon).", "force constants on the learned potential PET-MAD, from which DFT's optimiser starts, 19 runs (135 to 137 atoms): 43 to 432 s each on 8 vCPUs (AMD EPYC, Intel Xeon).", "r²SCAN+rVV10 relaxations of forms, paths and saddles in the DFT code, 27 runs (135 to 137 atoms): 9 to 243 s each on one H100.", "r²SCAN+rVV10 single point, with a search for lower electronic states, in the DFT code, 20 runs (107 to 137 atoms): 33 to 48 s each on one H100.", "rev-vdW-DF2 stresses of the perfect crystal, for its lattice, in the DFT code (1 atoms): 6 s on 16 vCPUs (AMD EPYC).", "rev-vdW-DF2 single point, with a search for lower electronic states, in the DFT code, 9 runs (135 to 137 atoms): 22 to 25 s each on one H100.", "RPBE+D4 stresses of the perfect crystal, for its lattice, in the DFT code (1 atoms): 6 s on 16 vCPUs (AMD EPYC).", "RPBE+D4 single point, with a search for lower electronic states, in the DFT code, 9 runs (135 to 137 atoms): 20 to 29 s each on one H100.", "r²SCAN+rVV10 single point, with a search for lower electronic states, in the DFT code, 2 runs (108 to 136 atoms): 32 to 34 s each on one H200.", "rev-vdW-DF2 single point, with a search for lower electronic states, in the DFT code (136 atoms): 27 s on one H200.", "RPBE+D4 single point, with a search for lower electronic states, in the DFT code (136 atoms): 23 s on one H200.", "r²SCAN+rVV10 relaxations of forms, paths and saddles in the DFT code, 5 runs (107 to 108 atoms): 174 to 377 s each on 8 vCPUs (AMD EPYC 9755).", "rev-vdW-DF2 single point, with a search for lower electronic states, in the DFT code, 5 runs (107 to 108 atoms): 473 to 774 s each on 8 vCPUs (AMD EPYC, AMD EPYC 9755).", "RPBE+D4 single point, with a search for lower electronic states, in the DFT code, 5 runs (107 to 108 atoms): 356 to 668 s each on 8 vCPUs (AMD EPYC, AMD EPYC 9755)."]}